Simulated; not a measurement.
{"formula": "Ga2TeSe4", "space_group": "I4/m", "property": "refractive index and optical absorption", "method": {"name": "r²SCAN+rVV10 by independent particles, moved to HSE06's gap, without excitons, local fields, phonons or spin–orbit coupling", "program": "dft", "known_error": "In our tests on 54 crystals with direct gaps over 1.2 eV, it missed the refractive index measured below the gap by 3% on average, while Abbe numbers were about a quarter too high, and absorption near the edge was often only half the measured."}, "notes": ["Local fields, which are strong in a molecule or a molecular ion, would lower the index most along its bonds, and can halve the birefringence. If p, d or f levels of Te form a band edge, spin–orbit coupling mixes them, which can brighten a weak or forbidden transition, though not one that parity forbids, and can shrink the spread between polarisations.", "The onsets share the error of HSE06's gap. In our tests on 150 semiconductors to which it gave 1 to 4 eV, HSE06 missed the measured gap by 0.3 eV on average, and was up to about 1 eV too narrow in ionic ones.", "Coordinates of k are in the reciprocal axes of the conventional cell.", "The remaining notes are on the crystal's structure and ground state.", "The gap in r²SCAN+rVV10 is typically 20 to 30% too narrow, by our tests."], "caution": "Some of these results are doubtful; see the notes after them.", "structure": {"cell": {"a": 7.509, "c": 6.402}, "sites": [["Ga", "4d", 0, 0.5, 0.25], ["Te", "2a", 0, 0, 0], ["Se", "8h", 0.1769, 0.3329, 0]], "relaxed_in": "r²SCAN+rVV10", "starting_structure": "a calculated one, made by putting other elements into a structure from the Materials Project or the Crystallography Open Database and relaxing it with the learned potential PET-OMat"}, "values": {"refractive_index_at_long_wavelengths": 3.05, "electronic_permittivity": 9.32, "refractive_index_at_589_nm": 3.54, "refractive_index_at_589_nm_by_polarisation": {"across c": 3.84, "along c": 2.86}, "birefringence_at_long_wavelengths": 0.588, "birefringence_at_589_nm": 0.983, "abbe_number": null, "onset_of_direct_absorption_at_1_per_μm_eV": 2.53, "onset_above_band_gap_eV": 0.34, "onset_of_direct_absorption_at_10_per_μm_eV": 2.69, "direct_absorption_at_589_nm_per_μm": 0, "efficiency_of_an_ideal_solar_cell_0.5_μm_thick_by_direct_absorption_percent": 10.1}, "ground_state": {"method": "r²SCAN+rVV10", "program": "dft", "energy_above_hull_meV_per_atom": 0, "magnetic_order": "none"}, "notes_on_the_results": {"notes": ["Every transition is moved up by 0.44 eV, which makes the least direct gap 2.49 eV, as in HSE06. The band gap in HSE06 is 2.20 eV, and without phonons nothing is absorbed between the two.", "The transition across r²SCAN+rVV10's least direct gap, at a point near k = (0, 0, 0.54), is forbidden or nearly so: its Kane energy 2|p|²/m is under 0.01 eV. The first transition at that point whose mean Kane energy is 1 eV or more lies 1.16 eV higher.", "Some polarisation reaches 1 per μm at 2.53 eV, and at 2.71 eV all of them do, a spread of 0.19 eV. By axis, it is first reached at 2.53 eV across c and 2.71 eV along c.", "Up to 9 eV, the mean ε₂, smoothed, has peaks of 18 at 3.8 eV and 7.9 at 7.5 eV.", "The mean index rises by 0.7830 from 656 to 486 nm, for an Abbe number of 3.3, which doesn't count, since the crystal absorbs at or near those wavelengths.", "Sunlight (AM1.5G) offers 10.6 mA/cm² above the band gap of 2.20 eV, of which a film 500 nm thick on a mirror, with no reflection at its front, absorbs 5.9 by direct transitions. With only the radiative loss of a perfect absorber with that gap, a film's efficiency would be 10.1%.", "Spin–orbit coupling, which is left out, narrows the least direct gap by 0.05 eV, and may move the onsets by as much."]}, "run_times": {"this_property": ["HSE06 single point with band energies (7 atoms, 45 k-points, bands at 10 k-points): 17 s on 16 vCPUs (AMD EPYC).", "r²SCAN+rVV10 single point with independent-particle optics, 2 runs (7 atoms, 96 k-points): 13 s (1 k-point for the optics, 13 empty bands) and 2.5 min (34 empty bands) on 4 vCPUs (AMD EPYC).", "Together these used 15 vCPU-minutes."]}}